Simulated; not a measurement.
{"formula": "Pb2Cu3B4O11", "space_group": "P2/c", "property": "magnetic ground state among collinear orders", "method": {"name": "r²SCAN+U (U = 3 eV on Cu)", "program": "dft", "known_error": "It can choose the wrong order, or give one to a crystal that really has none, and on three antiferromagnets of divalent Cu in our tests, r²SCAN with a U made the strongest coupling 1.3 to 1.9 times the measured one. Its competing phases and elements may have used any of our builds. Put on one zero, their energies agreed within 0.13 meV per atom in nine of ten, but about one magnetic run in fifty ended in another state."}, "notes": ["The moments are spins alone, and a site's is that within a sphere whose radius is about 0.4 of its atom's shortest bond.", "A label such as Cu1 counts that element's sites, in the structure's order.", "The values with spin–orbit coupling rest on a further run, with no atom moved and the spins started along c. All the others leave it out.", "In our tests on ten oxides and oxychlorides of divalent Cu, the gap in r²SCAN with a U missed measured ones by 0.4 eV on average, and was from 1.0 too narrow to 0.4 too wide.", "Where Cu is beyond divalent, the gap and the moments can be false: r²SCAN with a U gave both to LaCuO₃, whose films are paramagnetic metals (Wang et al., arXiv:2504.07369, 2025)."], "caution": "Some of these results are doubtful; see the notes after them.", "values": {"magnetic_order": "ferrimagnetic", "kind_of_order_is_decided_in_this_method": false, "net_moment_μB_per_formula_unit": 1.0, "magnetisation_T": 0.049, "site_moments_μB": {"Cu1": 0.7, "Cu2": [0.7, -0.7], "O2": [0.12, 0.0], "O3": [0.06, -0.06], "O4": 0.06}, "with_spin_orbit": {"sizes_of_spin_moments_μB": {"Cu": 0.7}, "net_spin_moment_μB_per_formula_unit": 1.0}, "without_it_on_the_same_k_points": {"sizes_of_spin_moments_μB": {"Cu": 0.7}, "net_spin_moment_μB_per_formula_unit": 1.0}, "list_of_orders": [{"order": "spins opposed in all of the Cu2–Cu2 pairs at 2.85 Å, all of the Cu1–Cu2 pairs at 3.32 Å and all at 3.47 Å", "energy_meV_per_magnetic_atom": -2.3}, {"order": "spins opposed in all of the Cu2–Cu2 pairs at 2.85 Å, all of the Cu1–Cu2 pairs at 3.32 Å and none at 3.47 Å", "energy_meV_per_magnetic_atom": -2.1}, {"order": "spins opposed in all of the Cu2–Cu2 pairs at 2.85 Å, none of the Cu1–Cu2 pairs at 3.32 Å and all at 3.47 Å", "energy_meV_per_magnetic_atom": -2.1}, {"order": "the ground state's order (spins opposed in all of the Cu2–Cu2 pairs at 2.85 Å, half of the Cu1–Cu2 pairs at 3.32 Å and half at 3.47 Å)", "energy_meV_per_magnetic_atom": -1.6}, {"order": "parallel spins", "energy_meV_per_magnetic_atom": 0}]}, "structure": {"cell": {"a": 6.816, "b": 4.728, "c": 15.494, "beta": 109.05}, "sites": [["Pb", "4g", 0.2073, 0.4209, 0.192], ["Cu", "2a", 0, 0, 0], ["Cu", "4g", 0.2893, 0.476, 0.4406], ["B", "4g", 0.1391, 0.0108, 0.8395], ["B", "4g", 0.4638, 0.0523, 0.5958], ["O", "2e", 0, 0.1121, 0.25], ["O", "4g", 0.0897, 0.1745, 0.4083], ["O", "4g", 0.1003, 0.3019, 0.8489], ["O", "4g", 0.2773, 0.0676, 0.0888], ["O", "4g", 0.355, 0.0553, 0.3415], ["O", "4g", 0.4755, 0.2866, 0.546]], "relaxed_in": "r²SCAN+U (U = 3 eV on Cu)", "starting_structure": "a measured one from the Crystallography Open Database"}, "ground_state": {"method": "r²SCAN+U", "program": "dft", "energy_above_hull_meV_per_atom": 7}, "notes_on_the_results": {"notes": ["By their coarse meshes of k-points, the list's energies can be several meV off.", "The magnetic order is undecided, since the lowest states are too close to rank with confidence. One of them has opposed spins and no net moment, and the values are for another. Spins are opposed in all of the Cu2–Cu2 pairs at 2.87 Å and in half of the Cu1–Cu2 pairs at 3.31 Å.", "No state is clearly lower than this one, of those found from 25 collinear starts. The list's distances and energies, per Cu, are from rougher runs with fewer k-points, on the structure relaxed from parallel spins. With the two compared states relaxed and with the full k-points, this state lies 2.2 meV per Cu below parallel spins. The gap depends on the order: in r²SCAN+U and on the same k-points, another state, with opposed spins and no net moment, has a gap that is 0.19 eV wider. The list leaves out further states, from −1.9 up.", "The electrons with a U may settle in several states, and this is the lowest that a search found in this cell."]}}